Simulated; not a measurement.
{"formula": "MgPd6Cu", "space_group": "P4/mmm", "property": "plasma frequency and Fermi velocity", "method": {"name": "r²SCAN", "program": "The DFT code and BoltzTraP2 26.3.1", "known_error": "In our tests on 28 metals, its plasma frequencies missed the measured ones by 13% in the median and were mostly too high, most of all in the magnets Fe and FeSn, at 1.7 and 2.6 times the measured."}, "notes": ["The sums over the Fermi surface are at 300 K, without spin–orbit coupling. The plasma frequency is Drude's, unscreened. All electrons are taken to have one mean free path λ, which isn't calculated. Correlations that make electrons heavier are left out."], "caution": "Some of these results are doubtful; see the notes after them.", "values": {"plasma_frequency_eV": 5.91, "rms_fermi_velocity_1e5_m_per_s": 4.27, "resistivity_times_mean_free_path_1e-16_ohm_m2": 7.44}, "structure": {"cell": {"a": 3.885, "c": 7.765}, "sites": [["Mg", "1a", 0, 0, 0], ["Pd", "1c", 0.5, 0.5, 0], ["Pd", "1d", 0.5, 0.5, 0.5], ["Pd", "4i", 0, 0.5, 0.2563], ["Cu", "1b", 0, 0, 0.5]], "relaxed_in": "r²SCAN", "starting_structure": "a calculated one from the Alexandria database"}, "ground_state": {"method": "r²SCAN", "program": "dft", "energy_above_hull_meV_per_atom": 22, "magnetic_order": "none"}, "notes_on_the_results": {"notes": ["On their own k-mesh, these sums have 1.08 states per eV and atom at the Fermi level.", "The resistivity times λ is 7.46 × 10⁻¹⁶ Ω m² in the ab plane and 7.41 along c, with a harmonic mean of 7.44.", "A check of the slopes at some points suggests that the interpolation makes the plasma frequency about 3% too low."]}, "run_times": {"this_property": ["r²SCAN single point with band energies, 2 runs (8 atoms, 384 k-points): 17 s (bands at 72 k-points) and 30 s (bands at 175 k-points) on 4 vCPUs (AMD EPYC).", "r²SCAN single point with band energies, 33 runs (8 atoms, 384 k-points): from 10 s (bands at 405 k-points) to 19 s (bands at 1,064 k-points) on 16 vCPUs (AMD EPYC), summing to 8.2 min.", "BoltzTraP2, band interpolation and Boltzmann transport, 5 runs (8 atoms, 7 bands): from 8 s (72 irreducible k-points) to 65 s (2,754 irreducible k-points) on 4 vCPUs (AMD EPYC), summing to 1.9 min.", "BoltzTraP2, band interpolation and Boltzmann transport, 2 runs (8 atoms, 7 bands): 4.0 min (7,446 irreducible k-points) and 20 min (14,911 irreducible k-points) on 32 vCPUs.", "Together these used 15 vCPU-hours."]}}